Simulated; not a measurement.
{"formula": "C8H8CdN6S2", "space_group": "P2_1/c", "property": "vacancy", "of": {"defect": "C vacancy", "site": ["C", "4e", 0.4365, 0.0322, 0.0945], "charge": 0}, "method": {"name": "r²SCAN+rVV10 supercell, relaxed in a fixed cell", "program": "dft", "known_error": "In 25 pure metals the vacancy's energy was 0.3 eV from the measured one on average and up to 1.1 eV off, and five vacancies other than O's in compounds with a gap were 0.2 to 1.1 eV too low; no alloy or metallic compound was checked, and of magnetic compounds only two oxides, whose O vacancies were 0.3 and 0.9 eV too high."}, "notes": ["It is in a supercell of 100 atoms that repeats every 9.5 Å.", "Only the neutral defect was calculated, though in a crystal with a gap a charged one may cost less.", "An element's sites are numbered in the order in which the structure lists them.", "The remaining notes are on the crystal's structure and ground state.", "The gap in r²SCAN+rVV10 is typically 20 to 30% too narrow, by our tests."], "caution": "Some of these results are doubtful; see the notes after them.", "structure": {"cell": {"a": 7.689, "b": 5.641, "c": 14.198, "beta": 107.77}, "sites": [["Cd", "2a", 0, 0, 0], ["C", "4e", 0.0833, -0.0015, 0.3972], ["C", "4e", 0.3555, 0.6881, 0.134], ["C", "4e", 0.4365, 0.0322, 0.0945], ["C", "4e", 0.4585, 0.199, 0.3282], ["N", "4e", 0.1196, 0.1746, 0.4429], ["N", "4e", 0.2915, 0.6031, 0.5857], ["N", "4e", 0.4108, 0.082, 0.854], ["H", "4e", 0.2647, 0.5455, 0.1378], ["H", "4e", 0.2821, 0.0166, 0.8393], ["H", "4e", 0.3583, 0.0744, 0.2863], ["H", "4e", 0.4342, 0.2085, 0.0647], ["S", "4e", 0.0294, 0.7448, 0.8323]], "relaxed_in": "r²SCAN+rVV10", "starting_structure": "a measured one from the Crystallography Open Database"}, "values": {"formation_energy_with_its_atom_put_in_its_element_eV": 1.18, "element_as": "graphite (space group P6_3/mmc)", "change_of_net_moment_muB": 0.0}, "ground_state": {"method": "r²SCAN+rVV10", "program": "dft", "energy_above_hull_meV_per_atom": 196, "magnetic_order": "none"}, "notes_on_the_results": {"notes": ["Of the sites that DFT relaxed, the cheapest is C3. With no atom moved, it would take 8.36 eV in a run without spin, and perhaps far less with spin.", "Relaxing moves the nearest atom, H, by 0.55 Å inwards. That counts only the distance from the site, and the whole move is up to 1.26 Å. The distances that shorten by 0.4 Å or more, to under 3.6 Å, are 1 H–N from 2.14 to 1.03 Å, 1 Cd–H from 3.39 to 2.87 Å, 1 C–H from 3.21 to 1.89 Å, 1 H–S from 3.13 to 2.51 Å, 1 C–H from 3.24 to 2.40 Å, 1 C–H from 3.36 to 2.88 Å and 3 more, which may include new bonds. One further H atom moves by 0.9 Å.", "The crystal's gap in r²SCAN+rVV10 is 4.58 eV, and the vacancy leaves 2.0 empty states in it, about 2.4 eV above the valence band. Its filled levels lie in the valence band or near it, so any electrons that it frees lie that low, which doesn't rule out a deep donor.", "A learned potential (PET-OMat) gave DFT its first guesses, and found no other low minimum by pushing the atoms around this vacancy. From the undistorted crystal, DFT reached the same energy. Also relaxed: C4, 0.34 eV higher (its largest move is H's 1.35 Å and its shortest new contact is C–H at 1.09 Å). Further sites were relaxed only with that potential, which puts C1 and C2 higher, though it can misrank them.", "The crystal lies above a mixture that has elemental C, so C's chemical potential in it may be above the element's, which would raise the energy by as much.", "The remaining notes are on the crystal's structure and ground state.", "Its volume ends 6% smaller than in the measured structure from which it began. The calculation leaves out thermal and zero-point expansion."]}, "run_times": {"this_property": ["The learned potential PET-OMat, relaxations of a supercell with a vacancy (99 atoms, 4 defect positions): 4.7 min on 16 vCPUs (AMD EPYC).", "r²SCAN+rVV10 relaxation in a fixed cell, 5 runs (9 k-points): from 22 s (100 atoms, 6 steps) to 80 s (99 atoms, 14 steps) on 16 vCPUs (AMD EPYC), summing to 4.6 min.", "r²SCAN+rVV10 single point, 14 runs: from 8 s (50 atoms, 18 k-points) to 50 s (99 atoms, 9 k-points, spin-polarised) on 16 vCPUs, summing to 6.3 min.", "Together these used 4.2 vCPU-hours.", "Its runs, timed or not, include those on the perfect crystal, but not any shared ones behind its element's energy."]}}